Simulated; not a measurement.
{"formula": "Zr2RhAu", "space_group": "P4/mmm", "property": "electric field gradients and quadrupole couplings", "method": {"name": "r²SCAN", "program": "dft", "known_error": "These runs use the DFT code's usual PAW data, as the ground state did."}, "notes": ["The gradients are for atoms at rest. Vzz is the tensor's principal value of largest size. A coupling is the size of eQVzz/h, for the isotope's tabulated quadrupole moment Q (Stone, IAEA, INDC(NDS)-0833, 2021).", "Spin–orbit coupling is left out, which can move the gradients at and beside Au. In our tests it moved some heavy elements' by next to nothing, and Bi's in Bi₂Se₃ by over half.", "The gradients are those of the magnetic state, whose order, uneven filling of the orbitals or slight distortion can give a site a gradient or an asymmetry that the structure's symmetry forbids. Where it makes a site's atoms differ, the largest is given. An NQR line leaves out the hyperfine field of that order, which would split it."], "caution": "Some of these results are doubtful; see the notes after them.", "structure": {"cell": {"a": 3.167, "c": 7.456}, "sites": [["Zr", "2g", 0, 0, 0.2333], ["Rh", "1c", 0.5, 0.5, 0], ["Au", "1d", 0.5, 0.5, 0.5]], "relaxed_in": "r²SCAN", "starting_structure": "a calculated one from the Alexandria database"}, "values": {"sites": {"Zr": {"Vzz_1e21_V_per_m2": -0.7, "asymmetry": 0.0, "isotope": "91Zr", "quadrupole_coupling_size_MHz": 2.99, "highest_NQR_line_MHz": 0.896}, "Rh": {"Vzz_1e21_V_per_m2": 1.55, "asymmetry": 0.0}, "Au": {"Vzz_1e21_V_per_m2": -7.52, "asymmetry": 0.0, "Vzz_axis": "along c", "isotope": "197Au", "quadrupole_coupling_size_MHz": 99.5, "highest_NQR_line_MHz": 49.7}}}, "ground_state": {"method": "r²SCAN", "program": "dft", "energy_above_hull_meV_per_atom": 98, "magnetic_order": "antiferromagnetic", "kind_of_order_is_decided_in_this_method": false}, "notes_on_the_results": {"notes": ["By Löwdin's projections in the DFT code, Au's d orbitals hold 9.56 electrons, and dxy + dx²−y² − (dxz + dyz)/2 − dz² is +0.04, with z along the axis of Vzz. These counts move charge from anions to cations, so they compare only between sites with like neighbours, and to about 0.03 electron. A positive imbalance makes Vzz more positive, but uneven p orbitals, which aren't counted, often outweigh it.", "The gradient at Au is less sure than the known error says. Those of linear gold(I) were 11 to 38% too small, and those of square-planar gold(III) up to 1.9 mm/s off, most of all where the measured one is near zero.", "At Zr and Rh, a coarser mesh of k-points may change the gradient by up to a quarter, or by 0.04 × 10²¹ V/m² where it is small.", "The remaining notes are on the crystal's structure and ground state.", "The magnetic order is undecided, since the lowest states are too close to rank with confidence. Only some starts reach its moments, and DFT often gives such a metal moments that the real one lacks, so this one's may not be real."]}, "run_times": {"this_property": ["r²SCAN single point with electric field gradients (4 atoms, 13,520 k-points, spin-polarised): 79 s on 16 vCPUs (Intel Xeon).", "r²SCAN single point with electric field gradients on a coarser k-mesh as a check (4 atoms, 5,184 k-points, spin-polarised): 1.8 min on 4 vCPUs (Intel Xeon).", "r²SCAN single point (4 atoms, 2,700 k-points, spin-polarised): 2.6 min on 4 vCPUs (Intel Xeon).", "Together these used 39 vCPU-minutes."]}}